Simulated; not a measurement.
{"formula": "HfTiO4", "space_group": "P1", "property": "Seebeck coefficient against doping and temperature", "of": {"carriers": "holes"}, "method": {"name": "Boltzmann equation at a constant relaxation time, on r²SCAN's bands with spin–orbit coupling", "program": "The DFT code and BoltzTraP2 26.3.1", "known_error": "In our only tests with gaps over 1 eV in r²SCAN, on three oxides and TiCoSb, whose gaps reach 2.2 eV, it fell short of all 14 measured coefficients, typically by a third. Our checks add no k-points between the lines that a note describes, so a value can occasionally be off by several times what they show, above all where many bands cross near an edge, as in a supercell."}, "notes": ["Each mass is that of one parabolic band with as many holes and the same conductivity or Seebeck coefficient.", "The values without an axis are for grains of all orientations side by side. In so low a symmetry the axes are the conductivity's principal ones, which are found anew at each doping and temperature.", "While one sign of carrier conducts, the coefficient depends on how the relaxation time changes with energy, and not on its length. The second set of values has scattering in proportion to the density of states, which in doped crystals missed measurements by more, nearly always falling short, and sometimes had the wrong sign.", "Doping only moves the Fermi level in the static crystal's bands, which is crude at 10²¹ per cm³. Phonon drag and polarons are left out, and whether the crystal can be so doped or so heated isn't calculated.", "The remaining notes are on the crystal's structure and ground state.", "In a wide-gap oxide of Ti, V, Nb, Ta, Mo or W, the gap in r²SCAN is typically 0 to 15% below the measured edge of absorption, by our tests."], "caution": "Some of these results are doubtful; see the notes after them.", "values": {"net_doping_per_cm3": [1e+18, 1e+19, 1e+20, 1e+21], "seebeck_coefficient_microvolt_per_K": {"300 K": [705, 507, 312, 138], "600 K": [807, 609, 411, 223], "900 K": [862, 664, 466, 272]}, "seebeck_coefficient_with_scattering_by_density_of_states_microvolt_per_K": {"300 K": [647, 449, 256, 85], "600 K": [737, 538, 341, 152], "900 K": [795, 597, 399, 207]}, "seebeck_coefficient_by_axis_microvolt_per_K": {"best conducting": {"300 K": [699, 501, 305, 145], "600 K": [816, 618, 420, 230], "900 K": [862, 664, 466, 270]}, "second": {"300 K": [715, 516, 321, 128], "600 K": [792, 593, 396, 206], "900 K": [853, 655, 457, 265]}, "third": {"300 K": [696, 498, 304, 145], "600 K": [830, 632, 435, 251], "900 K": [893, 694, 496, 303]}}, "conductivity_over_relaxation_time_1e18_per_ohm_m_s": {"300 K": [0.0061, 0.061, 0.61, 5.8], "600 K": [0.0052, 0.052, 0.52, 4.9], "900 K": [0.0043, 0.043, 0.43, 4.2]}, "conductivity_over_relaxation_time_by_axis_1e18_per_ohm_m_s": {"best conducting": {"300 K": [0.0088, 0.088, 0.87, 8.3], "600 K": [0.0075, 0.075, 0.75, 7.3], "900 K": [0.0064, 0.064, 0.64, 6.2]}, "second": {"300 K": [0.0079, 0.079, 0.79, 7.7], "600 K": [0.0065, 0.065, 0.64, 5.9], "900 K": [0.0051, 0.051, 0.51, 4.8]}, "third": {"300 K": [0.0017, 0.017, 0.17, 1.5], "600 K": [0.0015, 0.015, 0.15, 1.5], "900 K": [0.0015, 0.015, 0.15, 1.4]}}, "fermi_level_below_the_valence_band_top_eV": {"300 K": [-0.14, -0.09, -0.02, 0.06], "600 K": [-0.35, -0.24, -0.11, 0.02], "900 K": [-0.59, -0.41, -0.23, -0.05]}, "conductivity_mass_in_electron_masses": {"300 K": [4.6, 4.6, 4.6, 4.8], "600 K": [5.4, 5.4, 5.5, 5.7], "900 K": [6.5, 6.5, 6.5, 6.8]}, "seebeck_mass_in_electron_masses": {"300 K": [5.2, 5.2, 5.2, 5.4], "600 K": [5.7, 5.7, 5.7, 5.8], "900 K": [5.8, 5.8, 5.8, 5.8]}, "highest_power_factor_over_relaxation_time_1e10_W_per_m_K2_s": {"300 K": 11, "600 K": 24, "900 K": 31}, "doping_at_that_power_factor_per_cm3": {"300 K": 1e+21, "600 K": 1e+21, "900 K": 1e+21}, "seebeck_coefficient_at_that_power_factor_microvolt_per_K": {"300 K": 138, "600 K": 223, "900 K": 272}, "gap_of_these_bands_eV": 3.39}, "structure": {"cell": {"a": 4.753, "b": 5.609, "c": 10.083, "alpha": 90.34, "beta": 91.18, "gamma": 90.11}, "sites": [["Hf", "1a", 0, 0, 0], ["Hf", "1a", 0.004, 0.0089, 0.4955], ["Hf", "1a", 0.0099, 0.3785, 0.7545], ["Hf", "1a", 0.5113, 0.5134, 0.4921], ["Ti", "1a", 0.0044, 0.3795, 0.2435], ["Ti", "1a", 0.5012, 0.8626, 0.7501], ["Ti", "1a", 0.5002, 0.8772, 0.2459], ["Ti", "1a", 0.5044, 0.515, 1.0023], ["O", "1a", 0.2124, 0.3056, 0.4047], ["O", "1a", 0.2282, 0.075, 0.1707], ["O", "1a", 0.2414, 0.2994, 0.9241], ["O", "1a", 0.2514, 0.0775, 0.6676], ["O", "1a", 0.2629, 0.5744, 0.1598], ["O", "1a", 0.2825, 0.5877, 0.659], ["O", "1a", 0.2755, 0.7895, 0.9046], ["O", "1a", 0.297, 0.8061, 0.4044], ["O", "1a", 0.7012, 0.8023, 0.0878], ["O", "1a", 0.7207, 0.5807, 0.8464], ["O", "1a", 0.7338, 0.7962, 0.5942], ["O", "1a", 0.7528, 0.5846, 0.327], ["O", "1a", 0.7567, 0.082, 0.3271], ["O", "1a", 0.77, 0.0725, 0.8292], ["O", "1a", 0.7727, 0.3116, 0.0832], ["O", "1a", 0.7896, 0.2965, 0.5833]], "relaxed_in": "r²SCAN", "starting_structure": "a calculated one from the Materials Project"}, "ground_state": {"method": "r²SCAN", "program": "dft", "energy_above_hull_meV_per_atom": 29, "magnetic_order": "none"}, "notes_on_the_results": {"notes": ["The bands have a gap of 3.39 eV, against a gap of 3.40 eV without spin–orbit coupling.", "Within 0.3 eV of their top, the valence bands have maxima at Γ (one valley), at Γ (one valley, 0.04 eV lower), at the zone-boundary point k = (0, 0, 0.5) (one valley, 0.12 eV lower), at a point near k = (0, 0.1, −0.47) (2 valleys, in one spin–orbit branch, 0.18 eV lower) and further off at other points. Here k is in the reciprocal axes of the conventional cell. Valleys with a barrier of under 15 meV between them count as one. Where the coupling parts the spins, a valley that is named for a point may lie beside it. Where two bands cross, the interpolation can make the crossing look like a valley.", "The sums count the calculated bands' states within 1.2 eV of the band edges, with BoltzTraP2's limit on the Fermi function's argument (fd._FD_XMAX) set to 60. For the second set, our script finds the mean squared velocity at each energy in bins of 0.005 meV, on up to eight randomly shifted k-meshes.", "BoltzTraP2 interpolated the bands from 568 k-points that symmetry leaves distinct, and misses further points near the edges by about 1 meV. The crystal's lattice planes lie up to 10.1 Å apart, so each k-point near a band edge was put on a line of 12 across the zone, at right angles to those planes. As a check, the sums were repeated with lines of half as many, and with a Fourier series that is smoother from one line to the next, each time with other random shifts. That changes the given tables of Seebeck coefficients and conductivities by 5% or less, with a coefficient's size taken as at least 86 μV/K and at most 500.", "The highest power factor is sought among the dopings of 10¹⁷ to 10²¹ per cm³ that give the coefficient the carriers' own sign, and leave the Fermi level within 0.5 eV of the gap. At 300, 600 and 900 K it is still rising at one of those limits."]}, "run_times": {"this_property": ["r²SCAN+SOC single point with band energies, 3 runs (24 atoms, 32 k-points): from 76 s (bands at 80 k-points) to 1.7 min (bands at 74 k-points) on 16 vCPUs (AMD EPYC), summing to 4.3 min.", "r²SCAN+SOC single point with band energies, 3 runs (24 atoms, 32 k-points, bands at 124 k-points): 3.8 to 5.1 min each on 16 vCPUs (Intel Xeon), summing to 14 min.", "BoltzTraP2, band interpolation and Boltzmann transport, 3 runs (24 atoms, 52 bands): from 39 s (286 irreducible k-points) to 69 s (568 irreducible k-points) on 4 vCPUs (AMD EPYC), summing to 2.6 min.", "BoltzTraP2, band interpolation and search for valleys (24 atoms, 52 bands, 202 irreducible k-points): 3 s on 4 vCPUs (AMD EPYC).", "Together these used 5.1 vCPU-hours."]}}